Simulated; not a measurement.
{"film": "amorphous In–Zn oxide (In:Zn = 1:2)", "defect": "one added H", "method": "Plane-wave PAW DFT in VASP 6.6.1, with the potentials In_d, Ga_d_GW, Zn, O and H, at 450 eV, in a periodic amorphous cell of about 72 metal atoms, made self-consistent at the one k-point (¼, ¼, ¼). Each run begins with a rough one in PBEsol, which in a charged cell gives a BRMIX warning, as it starts from neutral atoms. Every run is a single point at a structure that r²SCAN relaxed in our DFT code, in a cell that a learned potential had quenched. A defect's structure is a minimum from a search about one site. It needn't be the lowest there, nor its charge the stable one. The cell has one defect for about 100 O, and a uniform background cancels any charge. Its O are matched to the perfect film's by the least movement, which also names any vacant site, and a distance from the defect is from the nearest of that site and its H. r²SCAN and LAK are meta-GGAs, and HSE06 is a screened hybrid. A quadrupole coupling, as NMR sees it, is C_Q = eQV_zz/h, where V_zz is the largest principal value in size of the electric field gradient at the nucleus, with the atoms at rest and no spin. η is that tensor's asymmetry, from 0 to 1, and near 1 the sign of C_Q means little. Q is 2.85783 for ²H, −25.58 for ¹⁷O, 772 for ¹¹⁵In, 107 for ⁷¹Ga and 122 for ⁶⁷Zn, in mb (Pyykkö, Mol. Phys. 116, 1328, 2018), the last good to 8%. The cores are frozen, so their polarisation is left out. The atoms described are any H, any hydroxyl's O, the nearest metal to any H on metal and, where electrons are trapped, the nearby metal or pair of metals whose spheres gain most s electrons in r²SCAN. Beside an H, those must also match the metals that hold the electrons in our DFT code. If that leaves no O or no metal, the most changed one is added, which is that within 4 Å whose 1s level the defect moves most, up or down. In, Ga and Zn count as bonded to O within 2.65, 2.35 and 2.5 Å, and to H within 2.45, 2.2 and 2.25, and H to O within 1.3.", "film's_making": "The film is modelled by 7 cubic, periodic and stoichiometric cells of 156 atoms, with no surface and no hydrogen of their own. A learned potential cooled each from a melt, at 10 K/ps from 1,900 to 700 K, at no pressure. 1 more of this film's cells was dropped for beginning to crystallise. r²SCAN relaxed the cells to zero pressure, though a cube keeps a shear stress of about 1 GPa, and aged them: it put a vacancy (neutral, and +2) or a proton at each O, or a hydride beside each metal atom, relaxed, undid that and relaxed again, and kept any form that was over 0.04 eV lower with no O–O or metal–metal bond. A wider search can still find lower ones. A sputtered or ALD film isn't made so, and its structure may differ.", "known_errors": "Against PySCF's r²SCAN with all electrons in 11 small molecules, the gradients at In, Ga and Zn were on average 10 to 12% too small with the usual potentials, and 2 to 4% with semicore ones, which free the next s and p shells. With either they were about 4% too small at O, and 3% too large at H. In four cells of amorphous InGaZnO₄, semicore potentials raised In's by 10%, Ga's by 9% and Zn's by 4%. No value here is corrected for that. In five defects' cells with the usual potentials, a cutoff of 600 eV or four k-points moved an element's in r²SCAN by under 1% on average. No larger cell was tried, and no second code has repeated a film.", "lab_check": "Against seven measured couplings of Zn, Ga and O in crystalline oxides and hydroxides, r²SCAN's median miss was 20%, which misses our bar of 15%, LAK's 20% and HSE06's 18%. r²SCAN's were 20 to 26% too small at three Ga, 43% at the one Zn, and up to 17% too large at three O. With semicore potentials, which we tried afterwards, its median miss was 18%. We found none at In or H, or in a film.", "series": "Quadrupole couplings: added H atoms in amorphous In–Zn oxide (In:Zn = 1:2)", "cell": {"name": "cell 4, site 88", "atoms_with_no_defect": "In24 Zn48 O84", "side_Å": 12.48, "film's_density_g/cm³": 6.17}, "charge": "−1", "hydrogen_is": "a hydroxyl", "atoms_within_4_Å_of_the_defect_or_described_below,_by_their_numbers_in_this_cell,_xyz_in_Å": "H 156: 0.00 0.00 0.00; O 132: 0.71 -0.17 -0.64; Zn 61: 0.92 -2.21 -0.64; O 128: -1.13 -2.21 -0.31; O 88: -1.06 1.50 2.02; In 10: 2.79 0.06 -0.09; Zn 62: -1.67 1.57 -1.83; O 110: 2.12 0.59 2.02; O 145: -2.66 -0.06 -1.41; Zn 66: -1.65 -1.57 -2.11; In 3: 0.31 0.40 3.07; Zn 37: 0.97 -0.06 -3.01; O 76: 0.13 1.80 -2.63; Zn 30: -0.77 2.97 0.93; O 114: 2.70 -1.95 0.43; O 123: 0.85 3.28 -0.16; O 143: 2.67 0.62 -2.26; In 6: -3.15 -1.66 0.07; O 113: -0.85 -1.32 3.24; O 90: -1.96 3.13 -0.62; In 18: 2.09 2.61 -1.72; O 127: -0.57 -1.05 -3.57; O 119: -3.39 -0.41 1.67; O 152: 1.54 -2.49 -2.47", "about_this_form": ["A wider search in r²SCAN has since found a lower form at this site and charge.", "In r²SCAN this form's highest filled level lies over the conduction edge or within 0.3 eV of it, so in a larger cell the band may take its electrons.", "Its H is bonded as at charge +1, and metals nearby trap the two further electrons. Except in Ga-rich films with no In, such forms nearly always lie over their site's form at +1 in HSE06, even with the Fermi level at the conduction edge."], "nuclei": [{"nucleus": "²H of atom 156", "is": "a hydroxyl's H", "neighbours_(and_how_many_O_each_metal_has)": "nearest O at 0.966 and 2.50 Å; its O has Zn at 2.05 Å (5 O), In at 2.17 Å (6 O), Zn at 2.38 Å (5 O)", "C_Q_MHz": {"r²SCAN": 0.302, "LAK": 0.303, "HSE06": 0.304}, "η": {"r²SCAN": 0.02, "LAK": 0.02, "HSE06": 0.02}}, {"nucleus": "¹⁷O of atom 132", "is": "a hydroxyl's O", "neighbours_(and_how_many_O_each_metal_has)": "Zn at 2.05 Å (5 O), In at 2.17 Å (6 O), Zn at 2.38 Å (5 O); H at 0.966 Å", "from_the_defect_Å": 0.97, "in_the_perfect_film": "Zn at 2.03 Å (5 O), In at 2.14 Å (6 O), Zn at 2.15 Å (4 O), In at 2.19 Å (5 O)", "moved_from_there_Å": 0.19, "in_the_perfect_film_in_r²SCAN": {"C_Q_MHz": -2.48, "η": 0.45}, "C_Q_MHz": {"r²SCAN": -7.2, "LAK": -7.43, "HSE06": -7.24}, "η": {"r²SCAN": 0.22, "LAK": 0.2, "HSE06": 0.23}}, {"nucleus": "¹¹⁵In of atom 6", "is": "a metal with a share of the trapped electrons", "neighbours": "O at 2.05, 2.13 and 2.23 Å; nearest metal Zn at 2.63 Å", "from_the_defect_Å": 3.57, "in_the_perfect_film": "O at 2.09, 2.09, 2.13, 2.17 and 2.19 Å; nearest metal Zn at 2.87 Å", "moved_from_there_Å": 2.3, "s_electrons_gained_in_r²SCAN": 0.21, "in_the_perfect_film_in_r²SCAN": {"C_Q_MHz": 301, "η": 0.43}, "C_Q_MHz": {"r²SCAN": 342, "LAK": 351, "HSE06": 365}, "η": {"r²SCAN": 0.46, "LAK": 0.55, "HSE06": 0.52}}], "other_atoms_within_4_Å": {"columns": "the atom (and its neighbours), its distance from the defect in Å, C_Q in MHz in the perfect film in r²SCAN, the same here in r²SCAN, LAK and HSE06, and η here in r²SCAN", "rows": ["Zn 61 (5 O) 2.48 17.5 10.4 10.5 10.3 0.80", "O 128 (InZn3) 2.50 2.23 4.58 4.23 4.71 0.40", "O 88 (InZn2, was In2Zn) 2.73 2.66 4.35 4.00 4.54 0.37", "In 10 (6 O) 2.79 -154 -187 -186 -197 0.89", "Zn 62 (4 O) 2.93 -14.1 13.9 14.3 14.3 0.90", "O 110 (In2Zn2) 2.99 -3.27 -3.80 -3.58 -4.03 0.68", "O 145 (InZn3) 3.01 2.88 2.92 2.68 3.04 0.74", "Zn 66 (4 O) 3.10 18.9 -16.1 -16.3 -16.7 0.88", "In 3 (5 O) 3.11 -74 81 80 87 0.54", "Zn 37 (5 O, was 4 O) 3.16 -26.2 -29.5 -30.0 -30.5 0.55", "O 76 (In2Zn2) 3.19 2.08 2.18 2.14 2.25 0.76", "Zn 30 (4 O) 3.21 -18.3 -23.7 -24.0 -24.7 0.64", "O 114 (In2Zn2) 3.36 4.92 4.63 4.28 4.87 0.19", "O 123 (In2Zn2) 3.40 -3.95 -4.05 -3.83 -4.24 0.37", "O 143 (In2Zn2) 3.55 -2.38 -2.40 -2.24 -2.55 0.59", "O 113 (In2Zn) 3.60 3.10 4.82 4.42 5.07 0.14", "O 90 (InZn3) 3.75 2.25 1.92 1.82 2.03 0.88", "In 18 (5 O) 3.76 -149 -161 -160 -170 0.78", "O 127 (InZn3) 3.77 -1.40 1.22 1.17 1.28 0.69", "O 119 (InZn3) 3.81 1.82 3.89 3.60 4.00 0.59", "O 152 (In2Zn) 3.83 3.03 2.99 2.82 3.15 0.86"]}, "run_times": ["r²SCAN ground state, with core levels and field gradients, in VASP, 2 runs (156 to 157 atoms): 675 to 695 s each on 16 vCPUs (AMD EPYC).", "LAK ground state, with core levels and field gradients, in VASP (157 atoms): 966 s on 16 vCPUs (Intel Xeon).", "HSE06 ground state, with core levels and field gradients, in VASP (157 atoms): 2,823 s on 16 vCPUs (AMD EPYC)."]}